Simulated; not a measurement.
{"formula": "CaPdIn", "space_group": "Pnma", "property": "electron–phonon coupling and superconductivity", "method": {"name": "Harmonic phonons and their coupling to the electrons by linear response in r²SCAN, without spin–orbit coupling, and then the isotropic Eliashberg equations, with an assumed μ* of 0.13, the conventional value (arXiv:cond-mat/9604124), which we take at the phonons' root mean square energy", "program": "dft", "known_error": "In our tests on 39 superconductors it gave 0.3 to 5.5 times the measured transition temperature, and typically 1.3 times, on 20 its λ was typically 1.5 times the value inferred from experiment, and a few metals that hardly superconduct, or don't, got transitions of up to 12 K."}, "notes": ["The mesh of phonons stands for a supercell 11 Å wide. The electrons' smearing of 0.4 eV, with which the phonons were calculated, can hide a weak charge-density wave. For the sums over the Fermi surface, the phonons and their coupling were interpolated onto a much denser mesh.", "A transition temperature of zero means that none was found down to 0.1 K."], "caution": "Some of these results are doubtful; see the notes after them.", "structure": {"cell": {"a": 7.318, "b": 4.395, "c": 8.444}, "sites": [["Ca", "4c", 0.0323, 0.25, 0.1786], ["Pd", "4c", 0.2697, 0.25, 0.8736], ["In", "4c", 0.1469, 0.25, 0.5623]], "relaxed_in": "r²SCAN", "starting_structure": "a calculated one from the Materials Project"}, "values": {"electron_phonon_coupling_lambda": 0.3, "lambda_by_the_element_that_moves": {"Ca": 0.07, "Pd": 0.12, "In": 0.11}, "three_lowest_branches_share_of_lambda_percent": 24, "most_strongly_coupled_share_of_the_zone_that_gives_half_of_lambda_percent": 46, "superconducting_temperature_K": 0.0, "superconducting_temperature_at_other_mu_star_K": {"0.10": 0, "0.16": 0}, "superconducting_temperature_anisotropic_K": 0.0, "sommerfeld_coefficient_with_phonon_enhancement_mJ_per_K2_per_mol_of_formula_units": 4.0, "states_of_both_spins_at_fermi_level_per_eV_per_atom": 0.44, "plasma_energy_eV": 4.4, "root_mean_square_fermi_speed_1e6_m_per_s": 0.61, "coupling_weighted_logarithmic_mean_phonon_energy_meV": 11, "coupling_weighted_root_mean_square_phonon_energy_meV": 13, "lambda_times_mean_square_phonon_energy_meV2": 52, "phonon_energy_below_which_half_of_lambda_lies_meV": 10, "highest_phonon_energy_meV": 24}, "ground_state": {"method": "r²SCAN", "program": "dft", "energy_above_hull_meV_per_atom": 0, "magnetic_order": "none"}, "notes_on_the_results": {"notes": ["With an eighth of the points on the mesh for the Fermi surface, λ comes out within 1%. The full mesh's density of states is within 3% of the converged one. The phonons' own mesh wasn't refined. At q = (0, 0, 0.5), q = (0, 0.5, 0.5), q = (0.5, 0, 0), q = (0.5, 0, 0.5), q = (0.5, 0.5, 0) and q = (0.5, 0.5, 0.5) in the reciprocal axes of the cell that is given, where a distortion would double the primitive cell, the phonons are merely interpolated, so an instability there could be missed."]}, "run_times": {"this_property": ["r²SCAN single point, 2 runs (12 atoms): 8 s (32 k-points) and 31 s (320 k-points) on 4 vCPUs (AMD EPYC).", "r²SCAN relaxation (12 atoms, 144 k-points, 3 steps): 12 s on 16 vCPUs (AMD EPYC).", "r²SCAN DFPT electron–phonon coupling with its ground state, Boltzmann resistivity and Eliashberg equations (12 atoms, 108 k-points, 4-point q-mesh, 2,048-point fine k- and q-mesh): 89 min on 60 vCPUs (Intel Xeon).", "Together these used 89 vCPU-hours."]}}